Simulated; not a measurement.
{"formula": "K3BiNp2Se6", "space_group": "C2/m", "property": "effective masses", "method": {"name": "r²SCAN+rVV10 without spin–orbit coupling or phonons, as the bare bands' conductivity masses, averaged over each edge's carriers at 300 K", "program": "The DFT code and BoltzTraP2 26.3.1"}, "notes": ["A carrier's mass is the harmonic mean over directions.", "The distance to the next band is the least at one k-point, among the states within 0.1 eV of the edge.", "The moments are held in their order, which a real crystal may have lost at 300 K. Another order, even of nearly the same energy, can halve or double a heavy mass.", "Values are capped at 50 mₑ. A heavier mass is only rough, and the interpolation's noise can make it far too light.", "In reality an actinide's 5f bands are much changed by spin–orbit coupling and by correlation, which are left out, so the figures for any edge that is made of them are only a rough guide.", "The remaining notes are on the crystal's structure and ground state.", "A partly filled 5f shell has several states in r²SCAN, and a calculation can end in one that is up to 0.1 eV per atom above the lowest, with another gap and another ranking of the magnetic orders.", "The ground state's moments on neptunium are the spins alone, without the orbital moments that spin–orbit coupling brings. The real moments on neptunium, and their order, may be quite different, or they may vanish.", "r²SCAN puts the filled 5f levels of neptunium too high and the empty ones too low, so the real gap may be much wider than r²SCAN's.", "The ground state's band edges weren't searched for again with spin–orbit coupling, so its gap with that may be too wide. The ground state's two gaps alone don't show whether spin–orbit coupling has inverted the bands.", "With spin–orbit coupling a gap in r²SCAN+rVV10 is usually too narrow, unless the bands are inverted, so it needn't be nearer the real one than the gap without.", "r²SCAN+rVV10 can choose the wrong magnetic order, or give one to a crystal that really has none."], "caution": "Some of these results are doubtful; see the notes after them.", "structure": {"cell": {"a": 7.474, "b": 12.863, "c": 7.944, "beta": 108.02}, "sites": [["K", "2a", 0, 0, 0], ["K", "4g", 0, 0.3354, 0], ["Bi", "2d", 0, 0.5, 0.5], ["Np", "4h", 0, 0.168, 0.5], ["Se", "4i", 0.2374, 0, 0.7127], ["Se", "8j", 0.2389, 0.3329, 0.7141]], "relaxed_in": "r²SCAN+rVV10", "starting_structure": "a calculated one from the Alexandria database"}, "values": {"electron_mass_mₑ": 4.1, "electron_masses_by_direction_mₑ": {"at 2° from a": 2.4, "at 2° from the normal to the ab plane": 5.0, "along b": 9.3}, "electron_density_of_states_mass_mₑ": 5.2, "effective_density_of_conduction_states_at_300_K_per_cm3": 2.9e+20, "distance_to_the_next_conduction_band_of_its_spin_eV": 0.0, "hole_mass_mₑ": 11, "hole_masses_by_direction_mₑ": {"along a": 4.2, "normal to the ab plane": 44, "along b": "over 50"}, "hole_density_of_states_mass_mₑ": 13, "effective_density_of_valence_states_at_300_K_per_cm3": 1.2e+21, "distance_to_the_next_valence_band_of_its_spin_eV": 0.0}, "ground_state": {"method": "r²SCAN+rVV10", "program": "dft", "energy_above_hull_meV_per_atom": 0, "magnetic_order": "antiferromagnetic", "kind_of_order_is_decided_in_this_method": false}, "notes_on_the_results": {"notes": ["Spin–orbit coupling, which is left out, takes much of r²SCAN+rVV10's gap, so the real masses may be far from these, and even several times lighter.", "Two bands of one spin meet at the conduction bottom, to within 5 meV.", "Holes: 4.20 mₑ along a, 43.8 normal to the ab plane and 170 along b, with a harmonic mean of 11.2. Their density-of-states mass, with all bands and valleys, is 13.0 mₑ. At the edge's own wavevector, the next band of its spin lies 0.15 eV lower. Among the states within 0.1 eV of the edge, that vertical distance falls to zero.", "The gap of these bands, 1.47 eV, is well under HSE06's, 2.46, so their edges may be other states than the real ones, or have other shapes.", "The magnetic cell is twice as large as the crystal's primitive cell. That folds the bands, so the next band can be the same one, brought from another wavevector.", "The remaining notes are on the crystal's structure and ground state.", "Its orders lie further apart than couplings of spins could put them, mostly by their fillings of the 5f orbitals, so the order is in doubt."], "on_the_method": {"known_error": "We have no test on magnets or on bands as narrow as its electrons' and holes', whose masses depend strongly on the functional, and whose real carriers often hop as small polarons."}}, "run_times": {"this_property": ["r²SCAN+rVV10 single point with band energies, 6 runs (24 atoms, 60 k-points, spin-polarised): from 11 min (bands at 216 k-points) to 27 min (bands at 320 k-points) on 16 vCPUs, summing to 1.7 h.", "BoltzTraP2, band interpolation and Boltzmann transport (24 atoms, 32 bands, 462 irreducible k-points): 6 s on 4 vCPUs (AMD EPYC).", "Together these used 28 vCPU-hours."]}}